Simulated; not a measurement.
{"formula": "La8Sn5S", "space_group": "I-4", "property": "electric field gradients and quadrupole couplings", "method": {"name": "r²SCAN", "program": "dft", "known_error": "In our tests on 74 crystals, none a known magnet or with a U, 83 quadrupole couplings lay typically 10% from the measured ones, but small ones can be far off, and in four salts with nearly degenerate d orbitals Fe's Mössbauer splittings were mostly 1.6 to 3 times too large."}, "notes": ["The gradients are for atoms at rest. Vzz is the tensor's principal value of largest size. A coupling is the size of eQVzz/h, for the isotope's tabulated quadrupole moment Q (Stone, IAEA, INDC(NDS)-0833, 2021). A site's number counts its element's sites in the structure's order.", "Spin–orbit coupling is left out, which can move the gradients at and beside Sn. In our tests it moved some heavy elements' by next to nothing, and Bi's in Bi₂Se₃ by over half.", "The gradients are those of the magnetic state, whose order, uneven filling of the orbitals or slight distortion can give a site a gradient or an asymmetry that the structure's symmetry forbids. Where it makes a site's atoms differ, the largest is given. An NQR line leaves out the hyperfine field of that order, which would split it."], "caution": "Some of these results are doubtful; see the notes after them.", "values": {"sites": {"La1": {"Vzz_1e21_V_per_m2": 9.91, "asymmetry": 0.49, "Vzz_axis": "at 87° to its shortest bond (to Sn)", "isotope": "139La", "quadrupole_coupling_size_MHz": 49.4, "highest_NQR_line_MHz": 10.3}, "La2": {"Vzz_1e21_V_per_m2": 6.73, "asymmetry": 0.75, "Vzz_axis": "at 45° to its shortest bond (to S)", "isotope": "139La", "quadrupole_coupling_size_MHz": 33.5, "highest_NQR_line_MHz": 6.75}, "Sn1": {"Vzz_1e21_V_per_m2": 6.88, "asymmetry": 0.0}, "Sn2": {"Vzz_1e21_V_per_m2": 4.49, "asymmetry": 0.36}, "S": {"Vzz_1e21_V_per_m2": 2.93, "asymmetry": 0.0, "isotope": "33S", "quadrupole_coupling_size_MHz": 4.92, "highest_NQR_line_MHz": 2.46}}}, "structure": {"cell": {"a": 9.649, "c": 9.823}, "sites": [["La", "8g", 0.073, 0.3191, 0.94], ["La", "8g", 0.0689, 0.1952, 0.3003], ["Sn", "2a", 0, 0, 0], ["Sn", "8g", 0.1226, 0.2475, 0.623], ["S", "2c", 0, 0.5, 0.25]], "relaxed_in": "r²SCAN", "starting_structure": "a guess, made by putting other elements into a known structure and scaling its cell"}, "ground_state": {"method": "r²SCAN", "program": "dft", "energy_above_hull_meV_per_atom": 81, "magnetic_order": "ferromagnetic", "kind_of_order_is_decided_in_this_method": false}, "notes_on_the_results": {"notes": ["At Sn1, Sn2 and S, a coarser mesh of k-points may change the gradient by up to a quarter, or by 0.04 × 10²¹ V/m² where it is small.", "The remaining notes are on the crystal's structure and ground state.", "The magnetic order is undecided, since the lowest states are too close to rank with confidence. DFT often gives a metal weak moments that the real one lacks, so this one's may not be real."]}, "run_times": {"this_property": ["r²SCAN single point with electric field gradients, 2 runs (14 atoms, spin-polarised): 75 s (192 k-points) and 2.4 min (500 k-points) on 16 vCPUs."]}}